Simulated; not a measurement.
{"formula": "RbNiNpS4", "space_group": "P2_1/m", "property": "electric field gradients and quadrupole couplings", "method": {"name": "r²SCAN", "program": "our DFT code", "known_error": "In our tests on 74 crystals, none a known magnet or with a U, 83 quadrupole couplings lay typically 10% from the measured ones, but small ones can be far off, and in four salts with nearly degenerate d orbitals Fe's Mössbauer splittings were mostly 1.6 to 3 times too large."}, "notes": ["The gradients are for atoms at rest. Vzz is the tensor's principal value of largest size. A coupling is the size of eQVzz/h, for the isotope's tabulated quadrupole moment Q (Stone, IAEA, INDC(NDS)-0833, 2021). A site's number counts its element's sites in the structure's order.", "Spin–orbit coupling is left out, which can move the gradients at and beside Np. In our tests it moved some heavy elements' by next to nothing, and Bi's in Bi₂Se₃ by over half.", "The gradient at Ni is less sure than the known error says. In our repeats of gradients over 0.3 × 10²¹ V/m² that passed our other checks, our DFT code's and VASP's sizes differed by over a quarter at 17 of 48 sites of Ni and 12 of 44 of Ir, against 4% of all others.", "The gradients are those of the magnetic state, whose order, uneven filling of the orbitals or slight distortion can give a site a gradient or an asymmetry that the structure's symmetry forbids. Where it makes a site's atoms differ, the largest is given. An NQR line leaves out the hyperfine field of that order, which would split it.", "The remaining notes are on the crystal's structure and ground state.", "A partly filled 5f shell has several states in r²SCAN, and a calculation can end in one that is up to 0.1 eV per atom above the lowest, with another gap and another ranking of the magnetic orders.", "The ground state's moments on neptunium are the spins alone, without the orbital moments that spin–orbit coupling brings. The real moments on neptunium, and their order, may be quite different, or they may vanish.", "r²SCAN puts the filled 5f levels of neptunium too high and the empty ones too low, so the real gap may be much wider than r²SCAN's.", "r²SCAN can choose the wrong magnetic order, or give one to a crystal that really has none."], "caution": "Some of these results are doubtful; see the notes after them.", "structure": {"cell": {"a": 6.611, "b": 5.83, "c": 9.12, "beta": 107.51}, "sites": [["Rb", "2e", 0.2545, 0.25, 0.0558], ["Ni", "2e", 0.7631, 0.25, 0.6741], ["Np", "2e", 0.2555, 0.25, 0.5517], ["S", "2e", 0.5481, 0.25, 0.8157], ["S", "2e", 0.5826, 0.25, 0.4285], ["S", "4f", 0.0104, 0.5029, 0.6999]], "relaxed_in": "r²SCAN", "starting_structure": "a calculated one from the Alexandria database"}, "values": {"sites": {"Rb": {"Vzz_1e21_V_per_m2": 3.12, "asymmetry": 0.03, "Vzz_axis": "at 68° to its shortest bond (to S)", "isotope": "87Rb", "quadrupole_coupling_size_MHz": 10.1, "highest_NQR_line_MHz": 5.04}, "Ni": {"Vzz_1e21_V_per_m2": 5.76, "asymmetry": 0.78, "isotope": "61Ni", "quadrupole_coupling_size_MHz": 22.6, "highest_NQR_line_MHz": 12.4}, "Np": {"Vzz_1e21_V_per_m2": null}, "S1": {"Vzz_1e21_V_per_m2": 4.89, "asymmetry": 0.43, "isotope": "33S", "quadrupole_coupling_size_MHz": 8.21, "highest_NQR_line_MHz": 4.23}, "S2": {"Vzz_1e21_V_per_m2": -3.68, "asymmetry": 0.88, "isotope": "33S", "quadrupole_coupling_size_MHz": 6.17, "highest_NQR_line_MHz": 3.46}, "S3": {"Vzz_1e21_V_per_m2": 13.6, "asymmetry": 0.19, "isotope": "33S", "quadrupole_coupling_size_MHz": 22.9, "highest_NQR_line_MHz": 11.5}}}, "ground_state": {"method": "r²SCAN", "program": "our DFT code", "energy_above_hull_meV_per_atom": 102, "magnetic_order": "antiferromagnetic"}, "notes_on_the_results": {"notes": ["In 10²¹ V/m², Vzz comes out as +31.9 (asymmetry 0.64) at Np. That isn't given as a value, since the f shell may be partly filled, and this calculation can't be relied on for which of its orbitals are filled.", "Where the asymmetry is near 1, Vzz's sign and axis say little."]}, "run_times": {"this_property": ["Our DFT code, r²SCAN single point with electric field gradients (14 atoms, 120 k-points, spin-polarised): 99 s on 16 vCPUs (Intel Xeon)."]}}